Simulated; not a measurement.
{"title": "A matched pair for the selective deposition of Mo: Mo(cht)(CO)₃, with no inhibitor, on Co(0001) and on SiO₂", "precursor": "Mo(cht)(CO)₃ [tricarbonyl(cycloheptatriene)molybdenum]", "co-reactant": "H₂ [hydrogen]", "series": ["Selective deposition: Mo(cht)(CO)₃ [tricarbonyl(cycloheptatriene)molybdenum], with no inhibitor, on two surfaces. The first is each member in turn, and the second is amorphous SiO₂ with 4.1 OH per nm²", "Selective deposition: each precursor, with no inhibitor, on two surfaces. The first is bare Co(0001), and the second is amorphous SiO₂ with 4.1 OH per nm²"], "method": "Plane-wave PAW DFT, on periodic slabs. Learned potentials quenched any glass and proposed the poses and paths, and r²SCAN+rVV10 refined the lowest, so it gives the structures, bond lengths and charges. The other functionals' energies are single points on those structures, with hybrids only where the slab has a gap. A lower pose or path may exist, and only a few sorts of first reaction were searched.", "known_errors": "Such calculations failed our test of whether they predict a measured selectivity. A kinetic rule, which we fixed beforehand, turned their energies into a call of growth on one surface, on the other, or with no selectivity. It was right for 22 of 50 published cases (44%), where always saying “no selectivity” is right for 25. Of the 25 selective cases it got 6 and had 3 backwards, and it called 9 of the other 25 selective. Where all the functionals agreed it was right for 19 of 38. On 24 further cases it got 11, as does that same guess. This tests the slabs, the energies and that rule together, and says nothing of any one energy's accuracy. The simpler comparisons of rates that are given here weren't tested themselves, and neither they nor the methods' agreement should be read as a forecast of whether or where a film grows. Each surface is one small, ideal patch, which is taken to stay as it is. A rate is that of the most reactive site that was found, however scarce, so a face with few such sites can seem as reactive as one with many. Steps, grain boundaries, dirt, later reactions, the precursor's decomposition in the gas and the growth of nuclei are left out, so a ratio of first steps' rates isn't a film's selectivity. This method's transition states missed our check against measurements: r²SCAN+rVV10 put 18 of 19, mostly of small molecules on silicon and metals, lower against the gas than experiments do, and was off by 0.38 eV on average (76% of their mean size, or 3.7 decades in a rate at 250 °C), and rev-vdW-DF2 by 0.30 eV (59%). A second check judged r²SCAN+rVV10's mean errors by pass marks that we fixed beforehand. Its measurements are mostly of small molecules, and its desorptions mostly of weakly bound ones, near 200 K. The 55 free-energy barriers to desorption from metals were 22% off, mostly too high, which passes, but is no better than guessing one value for all (rev-vdW-DF2 was 30% off, mostly too low, and misses). Without Au and Ag r²SCAN+rVV10's error is 32%, which would miss. The 31 on bare oxides and graphite were 18% off, which passes (rev-vdW-DF2 was 29% off, and misses). The 20 prefactors of desorption were 1.5 decades off, mostly too high, which only just passes, but is no better than guessing one value for all. The 16 free-energy barriers to a first reaction on metals were 26% off, mostly too low, which misses (rev-vdW-DF2 was 26% off, mostly too low, and misses). The 14 free-energy barriers to a layer's decomposition on metals were 51% off, mostly too high, which misses, and is no better than guessing one value for all (rev-vdW-DF2 was 50% off, and misses). The worst was four times too high, in a perfect layer that left its fragments no free site, and 3 more layers gave no value. The 10 chances that a precursor reacts at a collision were 4.2 decades off, too high in 8, which misses, and is no better than guessing one value for all (rev-vdW-DF2 was 4.0 decades off, too high in 8, and misses). About half of those references are our estimates from the dose that saturates a face, whereas the calculation is for its best site. The 12 chances that H₂ or CH₄ reacts at a collision with a metal were 1.6 decades off, too high in 12, which passes (rev-vdW-DF2 was 1.0 decades off, too high in 10, and passes). The 43 full layers' densities were 27% off, which misses. On metals the outcome was right for 42 of 43 molecules that react on heating, and 18 of 27 that leave whole, which misses. Another 5 of its slowest cases hadn't ended. No rate was checked for a precursor of Mo, Ru or Hf, on a native oxide, or for any precursor on a layer. The SiO₂ slab isn't in its lowest form. The values here count from the slab as it was prepared, unless they say otherwise.", "definitions": "Energies are electronic ones, in eV, with no zero-point term. A binding energy, a top and a reaction energy count from the surface and the molecule apart, and are negative where they lie lower. A reaction's top is its highest saddle, or what stands in for one, and its products may lie higher still. Its barrier is that top above the whole molecule's bound state, as it's given. No barrier was searched between that state and the gas or a path's start, so the desorption barrier is taken as the binding's size. A reaction's values are those of the site where its path was followed, and its product may lie lower at another. A table of the fastest reaction's rates takes each method's own fastest at each temperature. A star marks what is bound to the surface, and ·H a molecule or ligand that has taken up a hydrogen.", "rates": {"about": "Rates are by transition-state theory, from each named method's energies on r²SCAN+rVV10's structures, with a value for each temperature. The spread is the range of the methods' logarithms. rev-vdW-DF2 and optB88-vdW are close kin, so their agreement shows little. Gases are ideal, with their translation, rigid rotation, symmetry number and spin. Calculated vibrations are r²SCAN+rVV10's harmonic ones, of the whole molecule and of the surface's light atoms that it engages. A small imaginary one counts as real, and any under 50 cm⁻¹ is raised to that. Estimated vibrations come from a rule of ours, which turns a gas's rigid motions into soft vibrations and is fitted to calculated ones, so their prefactors are only typical ones. On 919 calculated states, most of them outside that fit, it misses the free energy's thermal part by 12% on average (about 13-fold in a rate at 280 °C), and by far more with bulky ligands, so it's shifted to match a like calculated state where there is one. Where H₂ meets a precursor's fragment, the estimate for a top or an added product is instead the median of the like calculated ones, which misses those by 7% on average. Every site is taken to cover 0.2 nm², to match the calculated one, to ignore its neighbours and to trap each molecule that strikes it while it's empty. Desorption follows from that by detailed balance. “At once” marks a constant over kT/h, about 10¹³ s⁻¹, where this theory fails and no spread is given. A reaction's rate is how fast an unreacted site is converted for good, if that were its only reaction. A product can fall back until its by-product leaves, or until a further step uses it up, which is assumed to take a second. Only the time that a site spends unreacted is counted, so a rate can exceed that step's. An H atom that splits off an arriving molecule on a metal is assumed not to return. The rate includes the wait for a molecule, so it can't exceed the collisions, and methods that all reach that limit may still differ on the barrier. Tunnelling, other conformers and a weakly bound molecule's free gliding are left out, so the spread isn't the whole error. These are single steps on an ideal face, and not rates of growth.", "celsius": [150, 250, 350], "pressures_Pa": {"precursor": 10, "co-reactant": 100}}, "surfaces": {"Co(0001)": {"is": "bare Co(0001)", "work_function_eV": {"r²SCAN+rVV10": 5.11}}, "SiO₂": {"is": "amorphous SiO₂ with 4.1 OH per nm²", "note": "This is one patch of 1.5 nm² of one glass, whose sites differ from each other and from other patches'. It has strained small rings, and hollows about 5 Å deep.", "slab's_band_edges_from_the_vacuum_eV": {"r²SCAN+rVV10": {"highest_filled": -8.15, "lowest_empty": -1.93}, "HSE06-D3(BJ)": {"highest_filled": -9.09, "lowest_empty": -1.75}}}}, "precursor_on_the_clean_surfaces": {"Co(0001)": {"cell": "0.84 nm², 64 atoms before the gas, 3×3 k-points and 540 eV", "whole_molecule": {"held_by": "8 bonds between its C and the face's Co, 4 bonds between its Mo and the face's Co and 4 bonds between its O and the face's Co", "shortest_distances_Å": {"its C to the face's Co": 1.83, "its Mo to the face's Co": 2.62, "its O to the face's Co": 2.08}, "its_most_stretched_bond": "Mo–C, by 11%", "bader_charge_of_the_bound_molecule_e": -1.56, "binding_energy_eV": {"r²SCAN+rVV10": -2.88, "rev-vdW-DF2": -2.65, "optB88-vdW": -2.45, "spread": "0.43 eV (15%)"}, "vibrations": "calculated", "desorption": {"log10_prefactor_per_second_at_250_C": 20.7, "log10_rate_constant_per_second": {"r²SCAN+rVV10": [-13.6, -7.0, -2.6], "rev-vdW-DF2": [-10.8, -4.8, -0.7], "optB88-vdW": [-8.5, -2.9, 0.9], "spread": [5.1, 4.1, 3.5]}}}, "fastest_reaction_by_r²SCAN+rVV10_at_250_C": {"equation": "Mo(cht)(CO)₃ → Mo(cht)(CO)₂* + CO*", "doubts": ["Some of these results are doubtful; see the notes after them."], "sort": "scission of its Mo–CO bond", "lengths_at_its_top_Å": {"Mo–C, parting": 2.63}, "bader_charge_of_the_gas's_atoms_at_its_end_e": -0.84, "barrier_eV": {"r²SCAN+rVV10": 0.16, "rev-vdW-DF2": 0.22, "optB88-vdW": 0.19, "spread": "0.06 eV (38%)"}, "top_eV": {"r²SCAN+rVV10": -2.72, "rev-vdW-DF2": -2.43, "optB88-vdW": -2.26, "spread": "0.46 eV (17%)"}, "reaction_energy_eV": {"r²SCAN+rVV10": -3.46, "rev-vdW-DF2": -3.26, "optB88-vdW": -3.2, "spread": "0.26 eV (8%)"}, "vibrations": "calculated", "log10_prefactor_per_second_at_250_C": 13.1, "notes_on_the_results": {"doubts": ["Its reaction energy is that of a lower form of the product, to which no way was calculated."]}}, "log10_rate_of_the_fastest_reaction_per_site_per_second": {"r²SCAN+rVV10": [4.2, 4.1, 4.1], "rev-vdW-DF2": [4.2, 4.1, 4.1], "optB88-vdW": [4.2, 4.1, 4.1], "spread": [0.0, 0.0, 0.0]}, "other_reactions": [{"equation": "Mo(cht)(CO)₃ → C₁₀H₇MoO₃* + H*, by C–H scission", "doubts": ["Some of these results are doubtful; see the notes after them."], "r²SCAN+rVV10": {"top_eV": -1.83, "reaction_energy_eV": -2.38}, "notes_on_the_results": {"doubts": ["Another proposed path, which might be lower, came to nothing in DFT.", "On its path the molecule comes near its periodic image, so the values include that contact."]}}]}, "SiO₂": {"cell": "1.45 nm², 101 atoms before the gas, 1×1 k-points and 540 eV", "doubts": ["The loss of its triene wasn't among the sorts that were searched, and might be faster than any that is given."], "whole_molecule": {"held_by": "2 hydrogen bonds between its O and the face's H", "shortest_distances_Å": {"its O to the face's H": 1.8}, "its_most_stretched_bond": "Mo–C, by 3%", "bader_charge_of_the_bound_molecule_e": 0.03, "binding_energy_eV": {"r²SCAN+rVV10": -1.15, "rev-vdW-DF2": -1.04, "optB88-vdW": -1.39, "HSE06-D3(BJ)": -1.27, "ωB97M-V": -1.16, "spread": "0.35 eV (30%)"}, "vibrations": "calculated", "desorption": {"log10_prefactor_per_second_at_250_C": 19.2, "log10_rate_constant_per_second": {"r²SCAN+rVV10": [6.8, 9.2, 10.8], "rev-vdW-DF2": [8.1, 10.3, 11.7], "optB88-vdW": [4.0, 6.9, 8.8], "HSE06-D3(BJ)": [5.3, 8.0, 9.8], "ωB97M-V": [6.7, 9.1, 10.7], "spread": [4.1, 3.4, 2.9]}}}, "fastest_reaction_by_r²SCAN+rVV10_at_250_C": {"equation": "O–H* + Mo(cht)(CO)₃ → O–Mo(CO)₃(cht·H)*", "doubts": ["Some of these results are doubtful; see the notes after them."], "sort": "addition of the face's O–H to its cht ligand and its Mo", "lengths_at_its_top_Å": {"O–H, parting": 1.39, "H–C, forming": 1.4, "Mo–O, forming": 3.32}, "bader_charge_of_the_gas's_atoms_at_its_end_e": 0.75, "barrier_eV": {"r²SCAN+rVV10": 1.2, "rev-vdW-DF2": 1.09, "optB88-vdW": 1.13, "HSE06-D3(BJ)": 1.25, "ωB97M-V": 1.19, "spread": "0.16 eV (13%)"}, "top_eV": {"r²SCAN+rVV10": 0.05, "rev-vdW-DF2": 0.05, "optB88-vdW": -0.26, "HSE06-D3(BJ)": -0.03, "ωB97M-V": 0.03, "spread": "0.31 eV"}, "reaction_energy_eV": {"r²SCAN+rVV10": -1.12, "rev-vdW-DF2": -1.01, "optB88-vdW": -1.33, "HSE06-D3(BJ)": -1.15, "ωB97M-V": -1.28, "spread": "0.32 eV (29%)"}, "vibrations": "calculated", "log10_prefactor_per_second_at_250_C": 13.8, "notes_on_the_results": {"doubts": ["By r²SCAN+rVV10 at 250 °C its product mostly falls back, so its rate rests on the assumed further step, and would be higher if that is quicker.", "A path with a saddle 0.14 eV lower was passed over, for its poorer product or its other stages."]}}, "log10_rate_of_the_fastest_reaction_per_site_per_second": {"r²SCAN+rVV10": [-2.2, -4.4, -5.9], "rev-vdW-DF2": [-3.4, -5.5, -6.8], "optB88-vdW": [0.0, -2.3, -4.2], "HSE06-D3(BJ)": [-1.8, -4.1, -5.7], "ωB97M-V": [-1.5, -2.8, -4.5], "spread": [3.4, 3.2, 2.6]}, "other_reactions": [{"equation": "Mo(cht)(CO)₃ → Mo(cht)(CO)₂* + CO", "r²SCAN+rVV10": {"top_eV": 0.68, "reaction_energy_with_the_by_product_in_the_gas_eV": 0.73}}]}}, "co_reactant_on_the_clean_surface": {"Co(0001)": {"cell": "0.84 nm², 64 atoms before the gas, 3×3 k-points and 510 eV", "whole_molecule": {"held_by": "2 bonds between its H and the face's Co", "shortest_distances_Å": {"its H to the face's Co": 1.62}, "its_most_stretched_bond": "H–H, by 18%", "bader_charge_of_the_bound_molecule_e": -0.08, "binding_energy_eV": {"r²SCAN+rVV10": -0.34, "rev-vdW-DF2": -0.27, "optB88-vdW": -0.21, "spread": "0.13 eV (38%)"}, "vibrations": "calculated", "desorption": {"log10_prefactor_per_second_at_250_C": 14.1, "log10_rate_constant_per_second": {"r²SCAN+rVV10": [10.8, 11.4, 11.9], "rev-vdW-DF2": [11.6, 12.1, 12.4], "optB88-vdW": [12.4, 12.7, 12.9], "spread": [1.6, 1.3, 1.0]}}}, "fastest_reaction_by_r²SCAN+rVV10_at_250_C": {"equation": "H₂ → H* + H*", "doubts": ["Some of these results are doubtful; see the notes after them."], "sort": "scission of its H–H bond", "lengths_at_its_top_Å": {"H–H, parting": 1.14}, "bader_charge_of_the_gas's_atoms_at_its_end_e": -0.71, "barrier_eV": {"r²SCAN+rVV10": 0.06, "rev-vdW-DF2": 0.06, "optB88-vdW": 0.09, "spread": "0.03 eV"}, "top_eV": {"r²SCAN+rVV10": -0.27, "rev-vdW-DF2": -0.21, "optB88-vdW": -0.11, "spread": "0.16 eV (59%)"}, "reaction_energy_eV": {"r²SCAN+rVV10": -1.28, "rev-vdW-DF2": -0.98, "optB88-vdW": -0.89, "spread": "0.39 eV (30%)"}, "vibrations": "calculated", "notes_on_the_results": {"doubts": ["By r²SCAN+rVV10 at 250 °C its H could return within a second, so its rate holds only if that H is carried off."]}}, "log10_rate_of_the_fastest_reaction_per_site_per_second": {"r²SCAN+rVV10": [6.3, 6.2, 6.2], "rev-vdW-DF2": [6.2, 6.2, 6.1], "optB88-vdW": [6.1, 6.0, 5.9], "spread": [0.2, 0.2, 0.3]}}}, "comparison": {"about": "These are calculated steps on ideal slabs, and no forecast of whether or where a film grows, even where the methods agree. A rule that we built on such steps called 22 of 50 published cases of selective deposition rightly (44%), where always saying “no selectivity” gets 25. What follows comes from the same states as the rates above. The precursor's uptake is how often an empty site gains it for at least a second. Where the bound molecule stays that long, every collision is assumed to count, less any that a calculated saddle before that state turns back. Otherwise it's the collisions times the chance of its likeliest reaction that leaves its central atom there. It has a range where a product can fall back or carry that atom off, or where the whole molecule, if it ignored its neighbours, would fill most sites but leaves within a second, as the further step that uses that state up takes a second or no time. Where r²SCAN+rVV10 has a by-product leave within that second, its calculated exit is the further step, and gives no range.", "log10_of_the_precursor's_uptake_on_Co(0001)_over_that_on_SiO₂": {"r²SCAN+rVV10": [6.4, "5.8 to 8.5", "5.7 to 10.0"], "rev-vdW-DF2": ["5.8 to 7.6", "5.8 to 9.6", "5.7 to 11.0"], "optB88-vdW": ["0.0 to 3.7", "2.8 to 6.5", "3.2 to 8.3"], "spread": [6.4, 3.1, 2.7]}, "at_250_C": "By r²SCAN+rVV10, on Co(0001) the precursor binds by 2.9 eV and stays, and is assumed to be taken up at every collision, which is an upper limit, as any barrier on its way in is left out. On SiO₂ the precursor is taken up by reacting (O–H* + Mo(cht)(CO)₃ → O–Mo(CO)₃(cht·H)*), at about 10^-4 s⁻¹, or at about 10^-2 s⁻¹ if that product, which can fall back, is used up at once. On SiO₂ that reaction may have an easier way than the one that is given, so the rate may be too low. Its calculated uptake is at least tenfold faster on Co(0001) by all 3 methods."}, "run_times": {"about": "Measured hours of all the calculations that this pair draws on, most of which other records share. A card is a GPU.", "programs": ["dft", "dft", "PET-MAD-S 1.6.0", "PET-OMat-S 1.0.0", "simple-dftd3 1.7"], "r²SCAN+rVV10": {"core_hours": 2144.99}, "rev-vdW-DF2": {"core_hours": 47.3}, "optB88-vdW": {"core_hours": 28.61}, "HSE06-D3(BJ)": {"core_hours": 26.84, "card_hours": 0.04}, "ωB97M-V": {"core_hours": 121.61, "card_hours": 0.1}, "searches, and other runs": {"core_hours": 357.05, "card_hours": 0.23}}}